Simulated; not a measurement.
{"formula": "La", "space_group": "P6_3/mmc", "property": "the elastic constants, and the bulk, shear and Young's moduli", "method": {"name": "small strains, starting from the crystal as relaxed in rVV10", "program": "VASP 6.6.1", "run_in": "rVV10", "as_run": ["VASP strained the relaxed crystal, in rVV10."], "in_general": "The cell is strained slightly along each independent direction, its atoms are relaxed, and the elastic constants are read from the stresses, in the ground state's own method and magnetic order. The moduli are Hill's means for a dense polycrystal at 0 K. They say how a perfect crystal gives at first, and nothing of when it yields or breaks. Our DFT code, VASP or ABINIT gives the forces and stresses, and our own scripts fit the constants to them. Outside our DFT code they also relax the atoms, and they correct VASP's stress for its cutoff."}, "notes": ["VASP strained the relaxed crystal, in rVV10."], "structure": {"cell": {"a": 3.791, "c": 12.166}, "sites": [["La", "2a", 0, 0, 0], ["La", "2c", "1/3", "2/3", 0.25]], "relaxed_in": "rVV10", "starting_structure": "a measured one from the Crystallography Open Database"}, "values": {"bulk_modulus_in_GPa": 28, "shear_modulus_in_GPa": 16, "Young's_modulus_in_GPa": 40}, "notes_on_the_results": {"notes": ["Elastic constants in GPa (atoms relaxed under strains of about 2%, x along a and y in the plane of a and b): C₁₁ = 50.6, C₁₂ = 20.3, C₁₃ = 13.5, C₃₃ = 55.9, C₄₄ = 14.4.", "A polycrystal, by Hill's mean: bulk modulus 28.0 GPa, shear modulus 15.9 GPa, Young's modulus 40.2 GPa, Poisson's ratio 0.26."]}, "run_times": {"this_calculation": ["The learned potential PET-OMat, finite-difference Hessian to precondition DFT's relaxation, 4 runs (4 atoms): 1 to 8 s each on 4 vCPUs (AMD EPYC), summing to 17 s.", "VASP, rVV10 relaxation in a fixed cell for the elastic constants, 4 runs (4 atoms, 2,166 k-points): from 88 s (1 step) to 13 min (2 steps) on 16 vCPUs, summing to 27 min.", "Together these used 7.2 vCPU-hours."]}}